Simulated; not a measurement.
{"formula": "CuFeCr4Se4S4", "space_group": "F-43m", "property": "electric field gradients and quadrupole couplings", "method": {"name": "r²SCAN", "program": "dft", "known_error": "In our tests on 74 crystals, none a known magnet or with a U, 83 quadrupole couplings lay typically 10% from the measured ones, but small ones can be far off, and in four salts with nearly degenerate d orbitals Fe's Mössbauer splittings were mostly 1.6 to 3 times too large."}, "notes": ["The gradients are for atoms at rest. Vzz is the tensor's principal value of largest size. A coupling is the size of eQVzz/h, for the isotope's tabulated quadrupole moment Q (Stone, IAEA, INDC(NDS)-0833, 2021).", "The gradients are those of the magnetic state, whose order, uneven filling of the orbitals or slight distortion can give a site a gradient or an asymmetry that the structure's symmetry forbids. Where it makes a site's atoms differ, the largest is given. An NQR line leaves out the hyperfine field of that order, which would split it.", "The remaining notes are on the crystal's structure and ground state.", "r²SCAN's large moments can open a gap in a chalcogenide or pnictide of Fe, Co or Ni that is really a metal, as FeSe is, though a real gap may also be over twice as wide.", "r²SCAN can choose the wrong magnetic order, or give one to a crystal that really has none."], "structure": {"cell": {"a": 10.198}, "sites": [["Cu", "4a", 0, 0, 0], ["Fe", "4c", 0.25, 0.25, 0.25], ["Cr", "16e", 0.6317, 0.6317, 0.6317], ["Se", "16e", 0.3833, 0.3833, 0.3833], ["S", "16e", 0.8662, 0.8662, 0.8662]], "relaxed_in": "r²SCAN", "starting_structure": "a calculated one from the Materials Project"}, "values": {"sites": {"Cu": {"Vzz_1e21_V_per_m2": 0.0}, "Fe": {"Vzz_1e21_V_per_m2": 0.0}, "Cr": {"Vzz_1e21_V_per_m2": -0.63, "asymmetry": 0.0, "isotope": "53Cr", "quadrupole_coupling_size_MHz": 2.3, "highest_NQR_line_MHz": 1.15}, "Se": {"Vzz_1e21_V_per_m2": 3.42, "asymmetry": 0.0}, "S": {"Vzz_1e21_V_per_m2": 1.39, "asymmetry": 0.0, "Vzz_axis": "along ⟨111⟩ (towards a neighbouring Cu)", "isotope": "33S", "quadrupole_coupling_size_MHz": 2.33, "highest_NQR_line_MHz": 1.16}}}, "ground_state": {"method": "r²SCAN", "program": "dft", "energy_above_hull_meV_per_atom": 22, "magnetic_order": "ferrimagnetic"}, "notes_on_the_results": {"notes": ["Among the atoms of S, Vzz lies along 4 different directions.", "By Löwdin's projections, S's p orbital along the axis of Vzz holds 1.60 electrons, and the two across it 1.57 each on average. These counts move charge from anions to cations, so they compare only between sites with like neighbours, and to about 0.03 electron. In our tests an imbalance of under 0.2 electron followed the gradient poorly."]}, "run_times": {"this_property": ["r²SCAN single point with electric field gradients (14 atoms, 6×6×6 k-mesh, spin-polarised): 2.2 min on 4 vCPUs (AMD EPYC).", "r²SCAN single point (14 atoms, 6×6×6 k-mesh, spin-polarised): 1.8 min on 4 vCPUs (AMD EPYC).", "Together these used 16 vCPU-minutes."]}}